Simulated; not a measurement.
{"formula": "MnAsSe", "space_group": "Pmn2_1", "property": "relaxed structure and formation energy", "method": {"name": "r²SCAN", "program": "dft", "known_error": "On magnetic metals in our tests, it missed measured formation enthalpies by 0.08 eV per atom and volumes by 2% on average. Its competing phases and elements may have used any of our builds. Put on one zero, their energies agreed within 0.13 meV per atom in nine of ten, but about one magnetic run in fifty ended in another state."}, "notes": ["A learned potential took the relaxation's first steps, and DFT finished it. No distortion of lower symmetry was looked for, except any that an order of spins or orbitals brings, so the crystal may be unstable against one.", "The hull is built from a list of measured and predicted phases of these elements, in the same method. Most of those were relaxed by a learned potential and then loosely by DFT, which in a few left the potential's cell as it was.", "In our tests the cohesive energies of 22 transition metals missed by 0.4 eV per atom on average, and a compound carries its elements' errors in proportion.", "The states at the Fermi level are averaged over about 0.1 eV.", "r²SCAN can give a metal moments that are too large, or that the real one lacks, and can choose the wrong order.", "r²SCAN's large moments on Mn made several metals' volumes over 5% too large in our tests."], "caution": "Some of these results are doubtful; see the notes after them.", "structure": {"cell": {"a": 3.822, "b": 5.132, "c": 6.274}, "sites": [["Mn", "2a", 0, 0.2527, 0], ["As", "2a", 0, 0.4442, 0.3793], ["Se", "2a", 0, 0.0663, 0.614]], "relaxed_in": "r²SCAN", "before_relaxation": {"source": "a calculated one from the Alexandria database", "space_group": "Pmn2_1", "cell": {"a": 3.033, "b": 5.281, "c": 6.004}, "sites": [["Mn", "2a", 0, 0.2441, 0], ["As", "2a", 0, 0.4422, 0.3499], ["Se", "2a", 0, 0.0677, 0.6332]]}}, "values": {"formation_energy_eV_per_atom": -0.459, "energy_above_hull_meV_per_atom": 168, "cohesive_energy_eV_per_atom": 3.33, "band_gap_eV": 0.0, "states_at_fermi_level_per_eV_per_atom": 0.32, "unenhanced_sommerfeld_coefficient_mJ_per_K2_per_mol_of_atoms": 0.75, "density_g_per_cm3": 5.63, "volume_Å3_per_atom": 20.51, "magnetic_order": "antiferromagnetic", "kind_of_order_is_decided_in_this_method": true, "net_moment_μB_per_formula_unit": 0.0, "dimensions_of_bonding": 3, "is_polar": true, "nearest_neighbours_Å": {"As–Se": 2.43, "Mn–As": 2.58}, "neighbours": {"Mn": "3 As at 2.58 Å and 3 Se (1 at 2.60 and 2 at 2.62 Å) [MnAs₃Se₃ octahedron, angles 85 to 96°]", "As": "1 Se at 2.43 Å and 3 Mn at 2.58 Å", "Se": "1 As at 2.43 Å and 3 Mn (1 at 2.60 and 2 at 2.62 Å)"}, "shortest_distances_of_other_pairs_Å": {"Mn–Mn": 3.82}, "lowest_mixture_of_other_formulas": [{"formula": "MnSe", "space_group": "F-43m", "share_of_atoms": 0.667, "formation_energy_eV_per_atom": -0.94, "structure_is_from": "the Materials Project"}, {"formula": "As", "share_of_atoms": 0.333}], "energy_above_that_mixture_meV_per_atom": 168}, "notes_on_the_results": {"notes": ["The crystal's relaxation moved far from the starting structure.", "Through its 3 Se, Mn shares corners with 6 Mn (Mn–Se–Mn 94 to 119°). That count leaves out As.", "The formation energy is relative to antiferromagnetic δ-Mn (lower in r²SCAN than its usual form), black As (not its usual form) and trigonal Se.", "The MnSe in the mixture lies 40 meV per atom below its usual form, which is in space group Fm-3m (COD 1541251).", "Another structure of this formula, one built by analogy with a form of NiAsSe, in space group P2_13, lies 2 meV per atom below the crystal, which counts as a tie, and has nearly the same volume."]}, "run_times": {"relaxation_and_ground_state": ["The learned potential PET-OMat, first guess at the structure, which DFT may not use (6 atoms): 7 s on 4 vCPUs (AMD EPYC).", "r²SCAN single point, 10 runs (6 atoms, spin-polarised): from 14 s (90 k-points) to 52 s (700 k-points) on 4 vCPUs, summing to 4.7 min.", "r²SCAN single point, 14 runs (spin-polarised): from 9 s (12 atoms, 240 k-points, light settings) to 30 s (12 atoms, 350 k-points) on 16 vCPUs (AMD EPYC), summing to 3.6 min.", "r²SCAN relaxation, 6 runs (spin-polarised): from 11 s (6 atoms, 280 k-points, 4 steps) to 31 s (6 atoms, 400 k-points, 12 steps) on 16 vCPUs (AMD EPYC), summing to 2.4 min.", "r²SCAN single point with band energies (12 atoms, 352 k-points, bands at 179 k-points, spin-polarised): 50 s on 16 vCPUs (AMD EPYC).", "Together these used 2.1 vCPU-hours."]}}